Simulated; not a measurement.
{"step": "Mo(C6H6)* → Mo* + C6H6*", "abbreviations": {"C6H6": "benzene, C6H6"}, "face": "hexagonal MoSi₂(10-11)", "about": "Part of a network of reactions for the thermal atomic layer deposition of MoSi2 on itself. The slab was cut from the crystal at rev-vdW-DF2's lattice (a = 4.612, c = 6.600 Å), and is 6.8 Å thick, with its lowest 45% of atoms held and Si outermost. In rev-vdW-DF2 it had the lowest surface energy, by only 0.7%, of 24 endings of 6 low-index faces that aren't polar, each in its smallest cell, at chemical potentials midway between those of the film's equilibria with its two neighbouring solids. In rev-vdW-DF2's tests of this slab with Cl, CO and an adatom, a finer k-mesh than the energies' moved an energy of adsorption by up to 0.02 eV (1.5%), a wider cell (where the site was the same) by 0.02 eV (1.3%), and more held layers by 0.03 eV (2.0%), where the percentages are of those energies' mean size. The solid MoSi2 of a cycle's reactions is the usual form, against which this one's static energy is +0.028 eV an atom in rev-vdW-DF2. The film is taken to be this form of the crystal, though it may grow in another, or be amorphous.", "method": "Plane-wave PAW DFT in our DFT code. rev-vdW-DF2 made the structures and vibrations, from starts that learned potentials proposed, and r²SCAN+rVV10, optB88-vdW and RPBE are single points on those structures. optB88-vdW is close kin to rev-vdW-DF2, so their agreement shows little, and RPBE has no dispersion, so it binds large fragments too weakly. A star marks what is adsorbed. Each fragment is alone in its cell on a clean face, where a film that grows is crowded and rough. Energies are electronic, with no zero-point energy unless they say so. The slab is Mo18Si42, with its lowest 27 atoms held, in a cell of 1.07 nm² by 25 Å, with a dipole correction. Its k-mesh is 2×2 shifted for structures and 3×3 for energies, which are extrapolated from a Gaussian smearing of 0.2 eV. Each energy had a search for lower electronic states. rev-vdW-DF2's also tested for a magnet, and the other methods have spin only where it found one. Wavenumbers are with the slab held still, so by the reduced mass the stretch of a bond to one of its atoms is too low, by up to about half where that atom is much the lighter. Reactants and products are each at their lowest found, and apart, from runs that aren't among those timed here. Atoms count as bonded within 1.22 times the sum of their covalent radii plus 0.1 Å, and hollows of different stacking aren't told apart.", "search": "The learned potential PET-MAD began 64 scans, and refined the lowest. Another learned potential climbed from 32 copies of the lowest tops. DFT tried 1 of the lowest paths, and a lower one may exist. Moves between sites and conformers are taken to be faster than the step. One calculator jumped between all these structures, which is the likely cause of any warning on its trajectory's energy.", "known_errors": ["Against 15 barriers of small molecules on Ru, Rh, Ir and NiAl, derived from measurements (three are those of functionals that match molecular beams, one of them RPBE), the mean absolute error was 0.41 eV (46% of the mean size) in rev-vdW-DF2, 0.50 (55%) in r²SCAN+rVV10, 0.35 (39%) in optB88-vdW and 0.16 (18%) in RPBE. On average rev-vdW-DF2 put the 7 from the gas 0.56 eV (77%) too low, the 5 splittings on the surface 0.29 eV (31%) too low and the 3 recombinations 0.28 eV (22%) too high. In rev-vdW-DF2, 29 differences between them of over 0.2 eV (0.87 on average) were 58% off, and 86% had the right sign. So rev-vdW-DF2 missed our pass mark (0.2 eV and 25%, with differences under 50% off and 85% right in sign). RPBE met it. Trends between faces are barely tested. No measured case had a halogen, a precursor or a large ligand, or was on Mo or a silicide.", "In all 26 whole reactions that were checked against tabulated enthalpies (of metal halides, carbonyls and RuO₄), all four methods put the way from the gaseous precursor to the film too far uphill, by a mean 1.6 to 1.9 eV a molecule (47% to 57% of the mean size). Their spread doesn't show this error, and how it's shared among the steps is unknown.", "A random 162 steps were searched again on PET-MAD alone, about three times as hard and from another seed. In rev-vdW-DF2 its top was over 0.1 eV lower (about 14% of a typical barrier) in 24, and that much higher in 11. Only 10 of the lower ones were converged saddles that lead to the products, and those were at most 0.5 eV lower.", "As a test of the program alone, VASP made r²SCAN+rVV10 single points on the same structures for 1099 steps of smaller fragments without spin. Its barriers differed from our DFT code's by a mean 0.004 eV (0.6% of their mean size), and by at most 0.03."], "outcome": "The top is a saddle that was converged on DFT's forces, with a negative curvature along its mode. DFT relaxations from its two sides gave the structures before and after it. Those could stop at 0.05 eV/Å, so either may be a shelf and no true minimum. It's the highest point of a path of several stages, not all of which DFT followed.", "top_above_the_reactants_eV": {"rev-vdW-DF2": 2.9, "r²SCAN+rVV10": 2.96, "optB88-vdW": 2.85, "RPBE": 2.88, "range": "0.11 eV, 4% of their mean size (0.11 eV without RPBE)"}, "reaction_energy_eV": {"rev-vdW-DF2": 1.94, "r²SCAN+rVV10": 2.29, "optB88-vdW": 1.67, "RPBE": 1.64, "range": "0.65 eV, 34% of their mean size (0.62 eV without RPBE)", "signs": "agree"}, "rates": {"about": "By transition-state theory, at kT/h over the highest in free energy of the top and the two sides, with no tunnelling, diffusion or count of equivalent paths. Where two fragments meet, a constant is per site, and is to be multiplied by both coverages. The adsorbate's atoms vibrate harmonically on a rigid slab, with imaginary modes and those under 50 cm⁻¹ raised to that, which understates the entropy of what is loosely bound.", "°C": [200, 300, 400], "forward": {"rev-vdW-DF2_zero_point_change_to_the_top_eV": -0.1, "rev-vdW-DF2_prefactor_over_the_top_at_300_°C_per_s": "4.0e+12", "log10_rate_constant_per_s": {"rev-vdW-DF2": [-17.3, -12.0, -8.3], "r²SCAN+rVV10": [-17.9, -12.6, -8.8], "optB88-vdW": [-16.7, -11.6, -7.9], "RPBE": [-17.0, -11.8, -8.2], "range": [1.2, 1.0, 0.9], "range_without_RPBE": [1.2, 1.0, 0.9]}}, "backward": {"rev-vdW-DF2_zero_point_change_to_the_top_eV": -0.09, "rev-vdW-DF2_prefactor_over_the_top_at_300_°C_per_s": "6.3e+10", "log10_rate_constant_per_s": {"rev-vdW-DF2": [1.5, 3.1, 4.3], "r²SCAN+rVV10": [4.6, 5.7, 6.4], "optB88-vdW": [-0.8, 1.2, 2.6], "RPBE": [-1.5, 0.7, 2.2], "range": [6.1, 5.0, 4.2], "range_without_RPBE": [5.4, 4.5, 3.8]}}}, "in_rev-vdW-DF2": {"apart": {"Mo(C6H6)*": "Mo to 1 Mo and 4 Si", "Mo*": "Mo to 2 Mo and 4 Si", "C6H6*": "no bond to the slab"}, "along_the_path": {"before": {"eV_against_the_top_on_the_structures_mesh": -0.04, "parting_Mo1–C12_Å": 2.29, "bonded": "Mo to 1 Mo and 4 Si; C to 1 Si (×2)"}, "top": {"eV_against_the_top_on_the_structures_mesh": 0.0, "parting_Mo1–C12_Å": 2.49, "bonded": "Mo to 1 Mo and 4 Si; C to 1 Si (×2)"}, "after": {"eV_against_the_top_on_the_structures_mesh": -0.43, "parting_Mo1–C12_Å": 3.65, "bonded": "Mo to 1 Mo and 4 Si; C to 1 Si (×2)"}}, "at_the_top": {"bonds_to_the_slab_Å": {"Mo1–Si(s)": [2.4, 2.42, 2.45, 2.51], "Mo1–Mo(s)": [2.81], "C10–Si(s)": [2.1], "C12–Si(s)": [2.06]}, "own_bonds_Å": {"C2–C4": 1.36, "C4–C6": 1.44, "C6–C8": 1.36, "C8–C10": 1.47, "Mo1–C12": 2.49, "C2–C12": 1.48, "C10–C12": 1.53, "Mo1–H13": 2.09, "C12–H13": 1.17}, "bader_charge_e": -0.73, "bader_charges_e": {"Mo1": 0.16, "C2": -0.05, "C4": -0.01, "C6": -0.01, "C8": -0.03, "C10": -0.38, "C12": -0.5}, "work_function_eV": {"clean": 5.07, "with_it": 4.14}, "d_band_centre_of_the_bonded_atoms_when_clean_eV": -0.28, "largest_move_of_a_slab_atom_Å": 0.34, "wavenumbers_cm-1": "57 63 83 119 126 182 202 229 247 380 432 555 575 626 693 769 807 900 909 931 944 972 993 1039 1123 1161 1180 1218 1286 1359 1416 1492 1591 2189 3005 3061 3066 3086 3099", "structure_Å": "Mo1 0.00 0.00 0.83; C2 -1.83 -2.81 2.19; H3 -2.73 -2.20 2.05; C4 -1.93 -4.05 2.77; H5 -2.92 -4.43 3.04; C6 -0.76 -4.81 3.11; H7 -0.87 -5.72 3.69; C8 0.47 -4.37 2.73; H9 1.37 -4.94 3.01; C10 0.65 -3.21 1.86; H11 1.60 -2.69 2.01; C12 -0.53 -2.23 1.79; H13 -0.35 -1.28 2.44; Mo(s) 0.09 1.39 -1.61; Si(s) 1.16 -1.01 -1.00; Si(s) -2.11 0.22 -0.39; Si(s) 2.09 1.17 0.09; Si(s) -0.99 -1.96 -0.19; Si(s) 0.99 -4.02 -0.05"}}, "doubts": ["Some of these results are doubtful; see the notes after them."], "notes_on_the_results": {"doubts": ["On a rigid slab the saddle has no imaginary mode, so its lowest one is left out of the rates."]}, "run_times": ["a search for a fragment's poses with the learned potential PET-MAD (73 atoms): 594 s on 16 vCPUs (AMD EPYC).", "a search for a step's saddles with the learned potential PET-MAD (73 atoms): 2,446 s on 16 vCPUs (Intel Xeon).", "rev-vdW-DF2 search for a saddle and its ends in our DFT code, with the learned potential PET-MAD choosing the steps (73 atoms): 948 s on 16 vCPUs (Intel Xeon).", "rev-vdW-DF2 relaxation of a slab in our DFT code (60 atoms): 35 s on 16 vCPUs (Intel Xeon).", "rev-vdW-DF2 single point on a slab in our DFT code, with a search for lower electronic states, 3 runs (60 to 73 atoms): 21 to 421 s each on 16 vCPUs (AMD EPYC, Intel Xeon).", "r²SCAN+rVV10 single point on a slab in our DFT code, with a search for lower electronic states, 2 runs (60 to 73 atoms): 94 to 117 s each on 16 vCPUs (Intel Xeon).", "optB88-vdW single point on a slab in our DFT code, with a search for lower electronic states, 2 runs (60 to 73 atoms): 38 to 76 s each on 16 vCPUs (Intel Xeon).", "RPBE single point on a slab in our DFT code, with a search for lower electronic states, 2 runs (60 to 73 atoms): 23 to 33 s each on 16 vCPUs (AMD EPYC, Intel Xeon).", "searches for saddles and their ends with a learned potential, and not DFT (73 atoms): 28 s on one shared H100.", "rev-vdW-DF2 force constants of an adsorbate by finite differences in our DFT code, 3 runs (73 atoms): 398 to 475 s each on 16 vCPUs (AMD EPYC, Intel Xeon)."]}